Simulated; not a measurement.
{"formula": "MgMn2F6", "space_group": "P4_2/mnm", "property": "electronic permittivity and Born charges", "method": {"name": "HSE06 perturbation theory, with the ions held, on the structure from r²SCAN+U (U = 1.7 eV on Mn), in its magnetic order", "program": "dft", "known_error": "In our tests of HSE06 on 15 magnetic insulators, beside four in which it gave no value or didn't finish, the electronic permittivity was typically 6% from the measured one, and no crystal's mean error was much over 10%, except in two compounds of Eu, whose values were 20 and 51% too high."}, "notes": ["The indices and the reflectance, at normal incidence, hold well below the gap and above the vibrations, and the polarisability is by Clausius and Mossotti's relation. A single permittivity is a mean over directions, and the single index and the reflectance follow from the mean electronic permittivity. The principal indices are listed lowest first, and the birefringence is their spread.", "Tensors have x along a and y in the plane of a and b, and a Born tensor is that of the atom at its site's listed position, with a row for each direction of the field. An element's sites are numbered in the structure's order.", "The structure's stability wasn't tested in HSE06.", "The remaining notes are on the crystal's structure and ground state.", "In our tests on five chlorides and bromides, the gap in r²SCAN with a U was up to 1.5 eV too narrow. We have tested no fluoride, whose gap may be several eV too narrow.", "r²SCAN+U can choose the wrong magnetic order, or give one to a crystal that really has none."], "structure": {"cell": {"a": 4.803, "c": 9.665}, "sites": [["Mg", "2a", 0, 0, 0], ["Mn", "4e", 0, 0, 0.3338], ["F", "4f", 0.2934, 0.2934, 0], ["F", "8j", 0.3091, 0.3091, 0.3423]], "relaxed_in": "r²SCAN+U (U = 1.7 eV on Mn)", "starting_structure": "a guess, made by putting other elements into another crystal's structure, and relaxing or resizing it with learned potentials"}, "values": {"electronic_permittivity": 2.16, "refractive_index": 1.47, "principal_refractive_indices": [1.46, 1.46, 1.485], "birefringence": 0.025, "reflectance_below_the_gap": 0.036, "electronic_polarisability_Å3_per_formula_unit": 7.4, "electronic_permittivity_tensor": [[2.13, 0, 0], [0, 2.13, 0], [0, 0, 2.21]], "born_charges_e": [{"site": "Mg", "mean": 2.1, "tensor": [[2.06, 0.09, 0], [0.09, 2.06, 0], [0, 0, 2.18]]}, {"site": "Mn", "mean": 2.31, "tensor": [[2.23, 0.14, 0], [0.14, 2.23, 0], [0, 0, 2.47]]}, {"site": "F1", "mean": -1.12, "tensor": [[-1.03, -0.3, 0], [-0.3, -1.03, 0], [0, 0, -1.28]]}, {"site": "F2", "mean": -1.12, "tensor": [[-1.11, -0.37, 0.07], [-0.37, -1.11, 0.07], [0.06, 0.06, -1.14]]}]}, "ground_state": {"method": "r²SCAN+U", "program": "dft", "energy_above_hull_meV_per_atom": 6, "magnetic_order": "antiferromagnetic"}, "run_times": {"this_property": ["HSE06 single point (18 atoms, 18 k-points, spin-polarised): 10 s on 16 vCPUs (AMD EPYC).", "HSE06 DFPT permittivity and Born charges with their ground state (18 atoms, 18 k-points, further k-points of its own for the field's response, spin-polarised): 6.9 min on 16 vCPUs (Intel Xeon).", "Together these used 1.9 vCPU-hours."]}}